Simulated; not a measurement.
{"material": "amorphous Hf₇₉Al₁₅La₆ oxide", "nominal_atomic_percent": {"Al": 5.18, "Hf": 27.29, "La": 2.07, "O": 65.46}, "how_its_cells_were_made": "The learned potential PET-MAD-S 1.6 cooled 6 melts of about 100 atoms (starting temperature 4200 to 4500 K) at 93 to 290 K/ps, with its pressure corrected to DFT's, to 45% of their starting temperature, and then to 300 K in a few ps. VASP, in r²SCAN+rVV10 without spin, then relaxed each glass's atoms and volume at 0 K. Springs kept the hot anions from pairing. So fast a quench leaves more disorder than a real glass has, and the composition may really crystallise or unmix.", "cell": "Number 2 of 6. One cell's values scatter about the glass's.", "atoms_in_the_cell": {"Al": 4, "Hf": 28, "La": 2, "O": 65}, "structure": {"method": "A learned potential's quench, last relaxed in r²SCAN+rVV10 by our DFT code.", "cubic_cell_side_angstrom": 10.662, "positions_angstrom": {"Al": [[3.88, 2.44, 5.79], [3.78, 1.16, 3.01], [5.41, 5.93, 1.79], [8.67, 5.62, 2.41]], "Hf": [[7.47, 1.49, 6.21], [10.46, 3.81, 7.81], [3.06, 8.08, 5.86], [10.46, 3.35, 0.69], [2.38, 5.28, 10.08], [7.73, 2.14, 9.72], [8.4, 9.43, 4.74], [5.86, 7.2, 4.89], [1.33, 0.1, 4.5], [7.17, 8.68, 1.63], [7.69, 5.75, 10.25], [4.63, 3.19, 0.71], [0.02, 0.1, 7.76], [4.65, 8.06, 10.18], [2.27, 5.06, 5.92], [3.26, 8.68, 2.48], [2.62, 2.35, 8.66], [9.49, 10.65, 0.8], [2.22, 4.35, 2.78], [3.56, 10.13, 7.89], [2.06, 0.24, 0.42], [6.94, 1.3, 2.21], [0.44, 7.49, 4.09], [8.28, 6.46, 6.61], [6.54, 3.93, 4.27], [0.71, 7.24, 8.1], [9.83, 3.2, 4.52], [0.09, 7.51, 0.77]], "La": [[7.54, 9.35, 8.62], [5.31, 4.9, 7.92]], "O": [[1.49, 10.25, 6.41], [7.87, 2.29, 4.12], [7.12, 3.96, 9.11], [7.24, 6.5, 8.34], [0.47, 4.15, 5.75], [10.62, 1.44, 4.56], [4.08, 6.4, 9.4], [1.86, 5.88, 4.01], [7.31, 10.41, 0.45], [1.24, 7.04, 6.08], [4.3, 7.99, 4.07], [10.12, 8.79, 8.09], [3.48, 1.56, 10.38], [5.75, 3.0, 2.69], [0.29, 3.54, 2.83], [1.67, 7.67, 2.12], [8.67, 1.92, 1.07], [1.24, 3.51, 9.74], [2.54, 8.33, 7.9], [1.12, 5.02, 1.02], [7.02, 1.12, 8.14], [6.72, 5.45, 5.84], [9.06, 0.05, 6.49], [9.49, 3.18, 9.47], [0.78, 2.07, 7.58], [2.08, 8.81, 4.27], [5.2, 0.27, 2.5], [1.49, 7.1, 9.97], [8.16, 10.37, 2.78], [4.95, 7.67, 1.57], [1.84, 0.26, 9.0], [10.03, 6.67, 2.57], [6.19, 2.06, 0.36], [9.37, 7.46, 5.19], [3.22, 3.79, 4.58], [3.82, 1.35, 7.31], [5.13, 9.52, 8.93], [6.87, 0.01, 5.15], [0.54, 9.53, 0.4], [9.31, 0.38, 9.44], [4.07, 6.34, 6.13], [7.1, 8.18, 3.65], [9.52, 6.58, 10.12], [1.63, 5.28, 8.04], [3.84, 3.84, 9.57], [4.39, 9.43, 6.28], [3.18, 2.57, 2.1], [8.83, 4.55, 1.02], [5.71, 2.8, 5.79], [7.35, 6.52, 1.67], [9.05, 8.63, 1.08], [3.67, 5.11, 1.47], [8.91, 3.07, 6.52], [7.2, 8.18, 6.27], [8.44, 4.76, 3.91], [3.32, 9.28, 0.45], [6.67, 7.87, 10.36], [0.47, 1.39, 0.92], [5.9, 4.9, 0.46], [5.65, 5.64, 3.52], [10.39, 9.47, 3.97], [3.29, 3.65, 7.04], [3.22, 1.19, 4.67], [9.86, 5.8, 7.59], [2.46, 10.65, 2.53]]}}, "density": {"method": "The volume that VASP's r²SCAN+rVV10 gave after the learned potential's quench.", "known_error": "It was 4% from the measured density (root mean square) in 45 oxide glasses and dense films.", "g_per_cm3": 8.8}, "thermal_conductivity": {"method": "Calculated by the harmonic theory of Allen and Feldman, in r²SCAN+rVV10 without spin, by our plane-wave PAW DFT code. That relaxed the cell's atoms again at its volume, to 0.003 eV/Å, and found its force constants by perturbation theory, at 500 eV and Γ. They were interpolated to 4×4×4 wavevectors, with the long-ranged forces of the Born charges. A mode's diffusivity sums its couplings to the others by the heat flux, and we gave that sum's delta function a Gaussian's standard deviation of 1.2 meV, which is four spacings of the lower half of the modes. The modes have Bose–Einstein statistics, and the structure is frozen at every temperature. Anharmonicity, the long free paths of sound waves, any electrons' heat and a film's interfaces are left out.", "known_error": "It usually reads low, and it failed its check on films. For about 55 bulk oxide glasses at room temperature, it gave a median 0.8 of the measured value, and 0.65 to 1.1 for eight in ten. About a quarter of those were measured as diffusivities, which we multiplied by our own heat capacities. For 19 oxide and nitride films the median was 0.8 too, but that range was 0.5 to 1.6, and it predicted the changes between one laboratory's films no better than assuming none. In–Zn and In–Ga–Zn oxides read 0.45 to 0.75, and no oxide of Hf or Zr could be checked. Other temperatures are nearly unchecked, and the cold values can be much lower still, as Si₃N₄'s was at 100 K.", "at_300_k_w_per_m_k": 0.843, "along_x_y_and_z_at_300_k_w_per_m_k": [0.825, 0.851, 0.852], "by_temperature_w_per_m_k": {"100 K": 0.404, "150 K": 0.563, "200 K": 0.686, "250 K": 0.777, "300 K": 0.843, "400 K": 0.926, "500 K": 0.974, "600 K": 1.0}}, "dielectric_response": {"method": "Perturbation theory in r²SCAN+rVV10 by our DFT code, on a shifted 2×2×2 mesh, with the ions' part from the harmonic modes at Γ. One soft mode can dominate that part in a cell.", "known_error": "These weren't themselves checked against measurements. In 356 oxide cells both constants were a median 2% above those of a method in VASP, whose static constant erred by about 25% against measured oxides. That one was 1.6 to 1.8 times too high for five of nine films with much La or Zr, and only 0.4 to 0.6 of the four highest measured constants, those of Nb₂O₅, SrTa₂O₆, LaLuO₃ and a bismuth borate.", "electronic_dielectric_constant": 4.24, "static_dielectric_constant": 19.0, "mean_born_charges_e": {"Al": 3.03, "Hf": 4.92, "La": 4.36, "O": -2.44}}, "notes_on_the_results": {"remarks": ["1 of the 6 melts showed Bragg peaks at first, and ended amorphous only when cooled again, faster."]}, "run_times": ["r²SCAN+rVV10 relaxation, perturbation theory with a field and Allen–Feldman sums in our DFT code (99 atoms): 833 s on 16 vCPUs (AMD EPYC)."]}